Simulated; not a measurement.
{"formula": "FeAl3", "space_group": "P4_2/mnm", "property": "infrared spectrum", "method": {"name": "r²SCAN, from the harmonic vibrations at Γ and the Born charges", "program": "dft", "known_error": "In our tests of r²SCAN on 200 measured infrared and Raman lines of 41 crystals, half of the frequencies were within 1.6% and nine in ten within 7%, soft ones worst, but no intensity was compared with a measurement."}, "notes": ["By symmetry, the optical modes are 3A1g + 2B1g + 3B2g + 4Eg, seen in Raman spectra alone; 3A2u + 8Eu, seen in infrared spectra alone; and 2A1u + 2A2g + 4B1u + 2B2u, seen in neither.", "The lines are at their harmonic, transverse frequencies. Stability away from Γ wasn't calculated. Intensities are areas, averaged over directions and for a mole of the formula as it's written. A relative one has the largest as 100, and is null where symmetry forbids the line. Brackets give the direction of the field that is absorbed. Only the main shares of the kinetic energy are given.", "The remaining notes are on the crystal's structure and ground state.", "r²SCAN puts the magnetic metals Cr, Fe and Co too low in energy beside many of their compounds, so one that has been made can seem unstable, most of all where that element is among its competing phases.", "In an intermetallic compound, boride, carbide or silicide of a transition metal, the gap in r²SCAN can be too wide as well as too narrow."], "caution": "Some of these results are doubtful; see the notes after them.", "values": {"infrared_active_lines": 11, "strongest_line_cm-1": null}, "structure": {"cell": {"a": 6.239, "c": 6.266}, "sites": [["Fe", "4f", 0.1545, 0.1545, 0], ["Al", "4c", 0, 0.5, 0], ["Al", "8j", 0.344, 0.344, 0.2628]], "relaxed_in": "r²SCAN", "starting_structure": "a calculated one from the Alexandria database"}, "ground_state": {"method": "r²SCAN", "program": "dft", "energy_above_hull_meV_per_atom": 19, "magnetic_order": "none"}, "notes_on_the_results": {"notes": ["In r²SCAN the gap is only 0.28 eV, under the 0.3 eV that we ask of an infrared spectrum. So the spectrum's numbers are only as calculated, and none but the number of lines counts as a value.", "The Born charges, as means over directions and each element's atoms, are −6.97 for Fe and 2.32 for Al."]}, "run_times": {"this_property": ["r²SCAN DFPT Γ-point phonons, permittivity and Born charges with their ground state (16 atoms, 5×5×5 k-mesh, 6×6×6 k-mesh for the field's response in a reduced basis): 5.1 min on 16 vCPUs (AMD EPYC)."]}}